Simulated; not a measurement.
{"formula": "Sr2CoTaO6", "space_group": "Fm-3m", "property": "point defect", "of": {"defect": "interstitial O"}, "method": {"name": "HSE06 supercell at one k-point, with the atoms held where r²SCAN left them after a search in PBEsol, and corrected for its size", "program": "VASP 6.6.1, with our DFT code for the band gap and the permittivities, and pydefect 0.10.1 for the correction"}, "notes": ["Charges from 0 to −2 were calculated, in a supercell of 60 atoms whose images lie 9.5 Å apart. There, at one mean-value k-point, away from Γ, VASP relaxed nine defect structures with PBEsol, and then, with r²SCAN, the best at each charge that the defect held. A relaxation stops, often at its first step in the second functional, once it is predicted to gain under 4 meV more in the first or 8 meV in the second, and that gain is counted. One that runs out of steps may have up to 50 meV left. The size correction (after Kumagai and Oba) uses a static permittivity of 21.", "Only its likeliest places were calculated, so a lower one may have been missed. Only the nearest neighbours are listed, so longer bonds may be left out. The host's Co may turn high-spin beside a defect, which wasn't sought, so lower states may have been missed.", "HSE06 may make the gap of a non-magnetic compound of Co far too wide, as it does pyrite's by over 1 eV, so levels may lie nearer one edge or both than is given.", "The remaining notes are on the crystal's structure and ground state.", "The gap in r²SCAN is typically 20 to 30% too narrow, by our tests."], "caution": "Some of these results are doubtful; see the notes after them.", "values": {"host_band_gap_eV": 3.98, "stable_charges": [0, -2], "further_charges_may_be_stable": true, "transition_levels": [{"charges": "0/-2", "above_valence_band_eV": 3.23, "below_conduction_band_eV": 0.75}]}, "structure": {"cell": {"a": 7.765}, "sites": [["Sr", "8c", 0.25, 0.25, 0.25], ["Co", "4a", 0, 0, 0], ["Ta", "4b", 0.5, 0.5, 0.5], ["O", "24e", 0.2461, 0, 0]], "relaxed_in": "r²SCAN", "starting_structure": "a calculated one from the Open Quantum Materials Database"}, "ground_state": {"method": "r²SCAN", "program": "our DFT code", "energy_above_hull_meV_per_atom": 0, "magnetic_order": "none"}, "notes_on_the_results": {"notes": ["VASP then ran HSE06 on three of the defect's structures and on the perfect cell, with the atoms held. Those are the states that were stable in r²SCAN or might become so, and the hybrid hasn't tested any other charge. The valence-band top is the perfect cell's highest level, moved by r²SCAN's step from its k-point to the true top, and the gap of 4.0 eV is HSE06's by our DFT code. These values leave out spin–orbit coupling, which narrows the ground state's gap by 0.03 eV.", "As the Fermi level rises through the gap, the defect's charge goes from 0 to −2. (0/−2) lies 3.23 eV above the valence-band top and 0.75 eV below the conduction-band bottom. It takes more than one electron at once, but there the charge −1 lies 0.01 eV higher, so near that a negative U isn't shown. No positive state was found to be stable in the gap.", "Counting from the valence-band top, the study from r²SCAN's energies, in the same gap, has (0/−1) at 2.99 eV; (−1/−2) at 3.21 eV.", "At a charge of −2, it has 1 Ta at 1.85 Å and 2 Sr at 2.25 Å, and 2 O atoms have moved 0.7 Å away from it. At a charge of 0, it has 1 O at 1.47 Å.", "At a charge of 0, HSE06 leaves a force of 1.3 eV/Å, net of any in the perfect cell, on an atom, so that state might gain up to some tenths of an eV by relaxing.", "No run was made at a positive charge, since the search stops where PBEsol shows no level of the defect's own for more holes, so such a state isn't ruled out. Not every starting structure settled in the search for a distortion that traps a hole at a charge of −2, so a lower state at a charge of −1 may have been missed."], "on_the_method": {"known_error": "This sort of defect wasn't checked systematically, but donors' levels deeper than 0.1 eV were 0.3 eV from measured ones on average, and anion vacancies' 0.5 eV."}}, "run_times": {"this_property": ["Our DFT code, r²SCAN single point (10 atoms, 5×5×5 k-mesh): 5 s on 4 vCPUs (AMD EPYC).", "Our DFT code, HSE06 single point with band energies (10 atoms, 5×5×5 k-mesh, bands at 1 k-point): 11 s on 16 vCPUs (AMD EPYC).", "Our DFT code, r²SCAN single point with band energies (10 atoms, 6×6×6 k-mesh, bands at 4 k-points): 6 s on 4 vCPUs (AMD EPYC).", "Our DFT code, r²SCAN DFPT Γ-point phonons, permittivity and Born charges with their ground state (10 atoms, 5×5×5 k-mesh, further k-points of its own for the field's response): 27 s on 16 vCPUs (AMD EPYC).", "pydefect, finite-size charge corrections, 15 runs: 2 to 5 s each on 4 vCPUs (AMD EPYC), summing to 46 s.", "Its runs, timed or not, include those on the perfect crystal, and the semilocal search for the defect's structures."]}}